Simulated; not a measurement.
{"formula": "HfPd2Zn", "space_group": "Fm-3m", "property": "plasma frequency and Fermi velocity", "method": {"name": "r²SCAN", "program": "The DFT code and BoltzTraP2 26.3.1", "known_error": "In our tests on 28 metals, its plasma frequencies missed the measured ones by 13% in the median and were mostly too high, most of all in the magnets Fe and FeSn, at 1.7 and 2.6 times the measured."}, "notes": ["BoltzTraP2 interpolated the bands from 120 irreducible k-points. The sums over the Fermi surface are at 300 K, without spin–orbit coupling. The plasma frequency is Drude's, unscreened. All electrons are taken to have one mean free path λ, which isn't calculated. Correlations that make electrons heavier are left out."], "values": {"plasma_frequency_eV": 5.73, "rms_fermi_velocity_1e5_m_per_s": 6.36, "resistivity_times_mean_free_path_1e-16_ohm_m2": 9.8}, "structure": {"cell": {"a": 6.351}, "sites": [["Hf", "4a", 0, 0, 0], ["Pd", "8c", 0.25, 0.25, 0.25], ["Zn", "4b", 0.5, 0.5, 0.5]], "relaxed_in": "r²SCAN", "starting_structure": "a calculated one from the Open Quantum Materials Database"}, "ground_state": {"method": "r²SCAN", "program": "dft", "energy_above_hull_meV_per_atom": 21, "magnetic_order": "none"}, "notes_on_the_results": {"notes": ["On their own k-mesh, these sums have 0.50 states per eV and atom at the Fermi level.", "The remaining notes are on the crystal's structure and ground state.", "The crystal lies 21 meV per atom above another structure of this formula, one from OQMD in space group Pmmn."]}, "run_times": {"this_property": ["r²SCAN single point with band energies, 3 runs (4 atoms, 9×9×9 k-mesh): from 14 s (bands at 56 k-points) to 18 s (bands at 120 k-points) on 4 vCPUs (Intel Xeon), summing to 48 s.", "BoltzTraP2, band interpolation and Boltzmann transport, 2 runs (4 atoms, 4 bands): 9 s (120 irreducible k-points) and 11 s (56 irreducible k-points) on 4 vCPUs (AMD EPYC).", "Together these used 4.5 vCPU-minutes."]}}